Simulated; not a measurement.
{"formula": "La3Ni2Zn2Si4", "space_group": "Immm", "property": "optical response and colour of a metal", "method": {"name": "r²SCAN", "program": "dft", "known_error": "In our tests on 21 metals, its reflectance near 633 nm missed the measured one by 4 percentage points in the median, but by 19 to 28 in copper, TiN and AuAl₂, and in an earlier test by 38 in VN."}, "notes": ["The spectrum is that of independent particles, without local fields or spin–orbit coupling. The free electrons' damping isn't calculated, but taken as 0.1 eV. The transitions between bands are smeared by 0.1 eV, and their lifetimes, which would smooth peaks and dips, are left out.", "A reflectance is a flat surface's at normal incidence, and the colour is that of its mirror reflection in daylight. They and ε are means over polarisations. The film is free-standing and has that mean ε, and the sunlight is AM1.5G. The sphere is far smaller than the wavelength, and a value for a range is a mean over photon energy.", "r²SCAN misplaces the f levels of La, so the transitions from or to them are unreliable.", "The lowest plasmon is taken as the first energy at which ε₁ rises through zero with an ε₂ under 2, or under 5 if that zero is sharp. The strongest peak of energy loss can lie far higher. Over 8 eV ε₁ often grazes zero, so the plasmon can be many eV wide, and another zero could have counted. Its energy hasn't been tested against measurement."], "structure": {"cell": {"a": 4.171, "b": 4.285, "c": 23.938}, "sites": [["La", "2a", 0, 0, 0], ["La", "4j", 0.5, 0, 0.1549], ["Ni", "4i", 0, 0, 0.2495], ["Zn", "4j", 0.5, 0, 0.3993], ["Si", "4i", 0, 0, 0.4503], ["Si", "4j", 0.5, 0, 0.2953]], "relaxed_in": "r²SCAN", "starting_structure": "a calculated one from the Open Quantum Materials Database"}, "values": {"unscreened_plasma_energy_of_free_electrons_eV": 3.2, "least_unscreened_plasma_energy_over_polarisations_eV": 2.59, "polarisation_of_plasmon_and_onset": "along a", "lowest_plasmon_eV": 14.21, "interband_onset_eV": null, "reflectance_percent": {"450 nm": 40, "550 nm": 47, "633 nm": 48, "650 nm": 48}, "permittivity_at_633_nm": {"ε1": 3.1, "ε2": 16}, "interband_ε2": {"0.5 eV": 72, "0.75 eV": 29, "1 eV": 16, "1.25 eV": 16, "1.5 eV": 15, "2 eV": 16, "3 eV": 11, "5 eV": 8.4}, "colour_CIELAB": {"L*": 74, "a*": -1, "b*": 6, "C*": 6}, "sunlight_absorbed_by_an_opaque_piece_percent": 49, "daylight_through_a_10_nm_film_percent": 30, "width_of_hyperbolic_range_eV": 0.0, "absorption_of_a_small_sphere_in_water_um2_per_um3": {"400 to 700 nm": 17, "700 to 1350 nm": 7.7}, "mean_interband_ε2_from_800_to_2500_nm": 25}, "ground_state": {"method": "r²SCAN", "program": "dft", "energy_above_hull_meV_per_atom": 21, "magnetic_order": "none"}, "notes_on_the_results": {"notes": ["The free electrons' plasma energy is 3.20 eV (3.7 along a, 3.2 along b and 2.6 along c). The plasmon is given for light polarised along a, where the crystal conducts best. That polarisation's ε₁ first rises through zero at 1.25 eV, but with an ε₂ of 14 that is too damped to count as a plasmon. The lowest zero that is sharp, or has little loss, is the plasmon at 14.21 eV.", "For light polarised along a, the ε₂ of the transitions between bands is already over 1 at 0.3 eV, the lowest energy that is looked at, so no onset is given. A clear window, in which it stays under 1 just above the plasmon, is looked for only where the plasmon lies under 5 eV.", "At 633 nm, depending on the polarisation, it reflects 49% along a, 44% along b and 50% along c, a contrast of 6 points.", "The absorption of a small sphere of it in water has no strong, clear peak between 0.5 and 5 eV, but rises to 60 μm² per μm³ by 5 eV. The sphere's plasmon needs ε₁ near −3.5 and a small ε₂.", "From 3.87 eV to 4.58 eV, ε₁ is negative for one polarisation and positive for another, and that is the widest of several such stretches. But to count as hyperbolic it has to be larger in size than ε₂ in both, and no such range is 0.05 eV wide. Within that stretch it comes nearest at 4.47 eV, where ε is −1.4 + 11i along a, 1.7 + 13i along b and 0.84 + 11i along c."]}, "run_times": {"this_property": ["r²SCAN single point with independent-particle optics (11 atoms, 288 k-points, 164 bands, k·p interpolation between the k-points): 2.9 min on 4 vCPUs (AMD EPYC)."]}}